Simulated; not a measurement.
{"material": "amorphous GeO₂", "defect": "Ag in place of Ge", "method": "These results are calculated by density functional theory, in the hybrid HSE06 unless a key names another functional. The film is modelled by 6 periodic cells, with no surface, which were chosen from 11 for a low energy and a wide gap. First the learned potential PET-MAD-S 1.6 quenched them from the melt at about 60 K/ps, with springs to keep hot anions from pairing. r²SCAN then aged each by keeping whichever of over 100 local disturbances lowered it, and r²SCAN+rVV10 relaxed it to zero stress. Plain r²SCAN then relaxed its atoms once more. Each site is a random Ge atom of a cell. The film only relaxes about the defect, and isn't melted or annealed with it, so an impurity that was there during growth may be bonded otherwise. Our plane-wave PAW DFT code relaxed each charge at fixed volume and spin, first in r²SCAN (500 eV) from distorted starts and from the neighbouring charges' structures, and then in HSE06 (450 eV) from the best of those, at the k-point (¼, ¼, ¼), with Γ too for the band edges. Spin–orbit coupling and zero-point motion are left out. Charged cells have Kumagai and Oba's correction, and vertical levels that of Gake et al., both in our own code, with the film's dielectric constants from perturbation theory in r²SCAN, at Γ in one to three of its cells.", "known_error": "In our tests, mostly on vacancies, H and main-group guests in oxides and nitrides, a site's thermodynamic level in HSE06 moved by 0.05 eV in VASP at the same structures (root mean square), by 0.2 in a cell four times as large, and by 0.2 with 60% more starts, which moved a mean of six sites by 0.1. Most hardly moved, and a few by 1 eV or more. Those starts moved HSE06's vertical levels by 0.4 eV, and formation energies in both HSE06 and r²SCAN by 0.2, apart from two sites in Si₃N₄. Where we compared them, HSE06's gaps of such cells lay from about 1.5 eV under measured ones (SiO₂ and AlN) to about 1 over (Nb₂O₅), so whether a level near an edge is in a real film's gap isn't settled.", "check_against_measurements": "In HSE06, eleven vertical levels in amorphous oxides were 0.9 eV from measured absorption, photoemission and detrapping energies (root mean square), which misses our bar of 0.6, though an absorption also has the attraction that these leave out. The error in a change was 1.2 eV, against 2.1 for predicting none. HSE06's thermodynamic levels in two silicate glasses failed against redox potentials in melts: under 80% of pairs were in order, and changes were worse than predicting none. A melt compensates each charge and these cells don't, and the errors follow the defect's charge, by about 1 eV for each unit.", "warnings": [], "definitions": "A level is the Fermi level at which two relaxed charges are equal in energy, whatever barrier lies between them. A vertical level keeps the atoms of its first charge, and has no attraction between electron and hole. Each method's edges are its own highest filled and lowest empty levels of the same cell with nothing added. They can be tail states, and they and the film's own traps can lie on the miscoordinated atoms that a fast quench leaves. U is the level at which a charge gains an electron less that at which it loses one. It is given only at sites where every carrier is on or beside the defect, and the spin on the Ag changes in both steps with no bond between anions made or broken, so its mean needn't be the difference of the mean levels. A carrier counts as spread if under about half of it lies in a sphere of 15 atoms' volume. So small a cell can't hold a shallow, hydrogen-like state. A state with no unpaired electron is spin-restricted. Each method has its own state of each charge, which is the lowest that it found, except that one with a spread carrier has to be 0.7 eV lower to count, and one with a carrier trapped elsewhere 0.5 eV. Charges that weren't tried can be lower, as the film itself can trap further carriers. A bond is any contact within 0.45 Å of the covalent radii's sum that no third atom bridges at over 80°. Formation energies have the Fermi level at the method's own valence edge, and exchange atoms with fcc Ag and Ge. They leave out what the glass itself gained, where undoing the defect shows a gain. If the Ag held all the change, its formal valence would be the charge plus 4. An atom's spin or share is that in its Voronoi cell.", "charges_tried": ["0", "−1", "−2"], "charges_left_out_as_too_large_for_the_cell": ["−3"], "site": "1 of 6", "place_angstrom": [5.54, 9.24, 9.69], "bonds_of_the_Ge_that_was_there_in_r2scan": "O at 1.74, O at 1.74, O at 1.75, O at 1.75 Å", "the_host_cells_atoms_by_number_of_bonds_in_r2scan": {"Ge": {"4": 36}, "O": {"2": 72}}, "structure_before_relaxing_made_from_the_r2scan_host": {"lattice_angstrom": [[11.444, -0.068, -0.373], [-0.068, 12.42, 0.459], [-0.373, 0.459, 12.699]], "positions_angstrom": {"Ge1": [3.76, 1.46, 8.54], "Ge2": [0.64, 10.19, 10.14], "Ge3": [9.76, 11.11, 5.65], "Ge4": [7.08, 12.01, 9.67], "Ge5": [5.91, 4.74, 8.58], "Ge6": [6.96, 0.12, 1.42], "Ge7": [3.32, 8.8, 7.38], "Ge8": [0.88, 7.41, 3.14], "Ge9": [10.49, 8.45, 7.55], "Ge10": [5.76, 1.45, 11.22], "Ge11": [6.03, 5.96, 5.7], "Ge12": [4.54, 4.21, 11.34], "Ge13": [0.27, 11.69, 3.42], "Ge14": [8.16, 3.76, 5.12], "Ge15": [1.44, 3.83, 12.11], "Ge16": [4.86, 7.42, 12.42], "Ge17": [2.68, 9.98, 2.54], "Ge18": [11.09, 4.19, 6.23], "Ge19": [-0.17, 1.21, 6.78], "Ge20": [9.24, 10.26, 10.93], "Ge21": [9.39, 7.96, 2.38], "Ge22": [6.57, 2.08, 7.36], "Ge23": [7.41, 10.18, 3.67], "Ge24": [11.04, 1.77, 0.88], "Ge25": [1.26, 6.89, 6.11], "Ge26": [7.54, 7.35, 8.1], "Ge27": [8.21, 2.91, 2.11], "Ge28": [0.89, 6.27, 0.23], "Ge29": [9.81, 11.58, 0.73], "Ge30": [2.2, 9.34, 12.5], "Ge31": [4.9, 8.51, 4.62], "Ge32": [7.41, 5.89, 1.35], "Ge33": [0.74, 2.91, 9.08], "Ge34": [9.13, 7.42, 12.09], "Ge35": [1.94, 11.64, 7.79], "O36": [2.0, 11.35, 3.38], "O37": [0.73, 11.54, 9.04], "O38": [10.75, 7.72, 3.42], "O39": [8.85, 8.56, 10.79], "O40": [8.56, 11.0, 12.35], "O41": [9.99, 7.98, 0.74], "O42": [-0.13, 2.69, 5.87], "O43": [2.2, 10.05, 10.9], "O44": [10.34, 1.03, 12.32], "O45": [4.0, 8.82, 8.98], "O46": [7.2, 0.84, 10.44], "O47": [-0.19, 7.68, 6.62], "O48": [9.27, 7.39, 8.2], "O49": [3.12, 3.36, 11.92], "O50": [4.82, 2.18, 7.36], "O51": [8.93, 3.19, 3.67], "O52": [0.53, 3.16, 10.78], "O53": [8.59, 9.48, 2.59], "O54": [8.43, 6.52, 2.62], "O55": [9.79, 12.65, 6.44], "O56": [5.65, 8.4, 11.22], "O57": [6.99, 0.42, 7.7], "O58": [0.75, 5.27, 5.72], "O59": [0.22, 4.37, 8.26], "O60": [11.0, 10.74, 1.7], "O61": [6.97, 1.68, 2.2], "O62": [11.59, 8.7, 8.89], "O63": [5.23, 5.09, 7.0], "O64": [6.9, 4.88, 4.66], "O65": [10.4, 6.26, 11.86], "O66": [4.81, 5.71, 12.12], "O67": [1.22, 12.79, 6.71], "O68": [9.61, 2.77, 1.06], "O69": [6.83, 8.86, 8.59], "O70": [6.88, 6.09, 9.13], "O71": [2.57, 7.23, 7.22], "O72": [4.83, 6.77, 4.71], "O73": [4.55, 9.16, 6.2], "O74": [8.69, -0.15, 1.33], "O75": [0.0, 0.98, 2.76], "O76": [1.9, 7.39, 4.55], "O77": [6.58, 8.83, 4.34], "O78": [4.05, 9.3, 3.34], "O79": [2.1, 10.03, 7.13], "O80": [0.99, 2.8, 0.84], "O81": [7.37, 2.39, 5.86], "O82": [7.71, 6.5, 12.42], "O83": [2.35, 2.47, 8.58], "O84": [0.73, 8.37, 12.38], "O85": [6.99, 3.35, 8.51], "O86": [9.37, 4.56, 6.12], "O87": [4.39, 1.25, 10.16], "O88": [9.79, 9.9, 6.9], "O89": [6.29, 11.24, 2.87], "O90": [8.56, 11.1, 9.56], "O91": [7.15, 7.08, 6.42], "O92": [11.1, 10.93, 4.53], "O93": [5.89, 3.14, 11.66], "O94": [1.48, 8.75, 2.23], "O95": [4.52, 4.48, 9.6], "O96": [3.01, 10.24, 0.84], "O97": [10.94, 10.61, 10.99], "O98": [3.29, 8.02, 12.79], "O99": [8.21, 11.12, 4.89], "O100": [0.92, 6.08, 1.99], "O101": [5.96, 0.07, 0.0], "O102": [3.44, 12.25, 8.41], "O103": [5.73, 10.94, 10.03], "O104": [7.15, 4.21, 1.62], "O105": [1.58, 5.57, 12.19], "O106": [-0.32, 1.65, 8.48], "O107": [6.05, 6.98, 1.27], "Ag108": [5.54, 9.24, 9.69]}}, "gap_in_hse06_ev": 5.41, "gap_in_r2scan_ev": 4.13, "levels": [{"charges": "0/−1", "above_valence_edge_in_hse06_ev": 1.77, "below_conduction_edge_in_hse06_ev": 3.64, "above_valence_edge_in_r2scan_ev": 0.92, "notes_on_hse06": ["Here a carrier lies mainly on the film's atoms beyond the defect's first neighbours at charge 0, in a trap that the film has anyway or that the defect made."]}, {"charges": "−1/−2", "above_valence_edge_in_hse06_ev": 3.44, "below_conduction_edge_in_hse06_ev": 1.97, "above_valence_edge_in_r2scan_ev": 2.76}], "vertical_levels": [{"from_charge": "−1", "to_charge": "−2", "above_valence_edge_in_hse06_ev": 4.68, "below_conduction_edge_in_hse06_ev": 0.72}, {"from_charge": "−2", "to_charge": "−1", "above_valence_edge_in_hse06_ev": 2.3, "below_conduction_edge_in_hse06_ev": 3.11}], "states_in_hse06": [{"charge": "0", "unpaired_electrons": 1, "carriers": "some trapped elsewhere in the film", "lowest_of_the_charges_tried_at_fermi_levels": "below 1.77 eV", "formation_energy_in_r2scan_ev": 7.53, "bonds_of_the_added_Ag": "O at 1.93, O at 1.93, O at 1.95, O at 2.13 Å", "atoms_with_most_spin": [{"atom": "O98", "spin": 0.89, "from_the_added_atom_angstrom": 7.0, "bonds": "Ge at 1.77 Å"}, {"atom": "O105", "spin": 0.1, "from_the_added_atom_angstrom": 7.0, "bonds": "Ge at 1.75, Ge at 1.76 Å"}], "other_minima": [{"uncorrected_energy_over_this_in_hse06_ev": 0.6, "unpaired_electrons": 1, "carriers": "on or beside the defect"}, {"uncorrected_energy_over_this_in_hse06_ev": 0.84, "unpaired_electrons": 1, "carriers": "on or beside the defect"}, {"uncorrected_energy_over_this_in_hse06_ev": 0.96, "unpaired_electrons": 1, "carriers": "on or beside the defect"}], "unpaired_electrons_tried_in_either_method": [1, 3], "starts": {"HSE06": 4, "r²SCAN": 22}, "largest_force_ev_per_angstrom": 0.02, "relaxed_positions_of_atoms_that_moved_over_0.15_angstrom": {"Ge1": [4.19, 1.02, 8.73], "Ge2": [0.52, 10.05, 10.08], "Ge3": [9.91, 11.02, 5.57], "Ge4": [7.53, 12.58, 9.62], "Ge5": [5.73, 5.03, 8.64], "Ge6": [7.07, 0.3, 1.65], "Ge7": [3.22, 8.67, 7.11], "Ge8": [0.69, 7.47, 3.09], "Ge9": [10.28, 8.32, 7.55], "Ge10": [5.95, 1.54, 11.37], "Ge11": [5.98, 6.23, 5.84], "Ge13": [0.39, 11.61, 3.36], "Ge14": [8.32, 4.09, 5.32], "Ge16": [4.19, 6.89, 13.14], "Ge17": [2.68, 9.87, 2.3], "Ge18": [11.35, 3.98, 6.25], "Ge19": [0.01, 1.09, 6.72], "Ge21": [9.29, 8.09, 2.28], "Ge22": [6.76, 2.43, 7.43], "Ge25": [1.1, 6.79, 6.06], "Ge26": [7.11, 7.82, 8.29], "Ge27": [8.38, 3.06, 2.3], "Ge30": [2.4, 9.24, 12.23], "Ge31": [4.8, 8.5, 4.36], "Ge33": [1.12, 2.63, 9.03], "Ge34": [9.04, 7.54, 12.05], "Ge35": [1.95, 11.46, 7.89], "O36": [2.1, 11.25, 3.19], "O38": [10.61, 7.95, 3.39], "O39": [8.74, 8.69, 10.77], "O42": [0.09, 2.54, 5.78], "O43": [2.17, 9.87, 10.62], "O45": [4.26, 8.66, 8.48], "O46": [7.46, 1.07, 10.66], "O47": [-0.38, 7.34, 6.78], "O48": [8.83, 7.55, 8.09], "O49": [3.2, 3.39, 12.08], "O50": [5.1, 1.85, 7.5], "O51": [9.02, 3.61, 3.81], "O52": [0.8, 2.99, 10.7], "O53": [8.36, 9.54, 2.42], "O55": [9.98, 12.57, 6.34], "O56": [3.89, 8.36, 12.27], "O57": [7.95, 1.24, 7.86], "O58": [0.73, 5.17, 5.6], "O59": [0.83, 4.11, 8.12], "O61": [7.21, 1.78, 2.53], "O62": [11.31, 8.57, 8.93], "O64": [7.41, 5.56, 5.12], "O65": [10.31, 6.39, 11.78], "O67": [1.44, 12.67, 6.77], "O68": [9.78, 2.8, 1.29], "O69": [6.79, 9.4, 8.97], "O70": [6.52, 6.46, 9.24], "O71": [2.47, 7.1, 7.08], "O73": [3.97, 9.3, 5.67], "O74": [8.75, -0.11, 1.47], "O75": [0.16, 0.91, 2.79], "O76": [1.66, 7.41, 4.53], "O78": [4.1, 9.05, 2.87], "O79": [1.93, 9.85, 7.28], "O81": [7.16, 2.89, 5.81], "O82": [7.54, 6.76, 12.42], "O83": [2.6, 1.79, 8.64], "O84": [1.02, 8.18, 12.32], "O85": [6.92, 3.74, 8.58], "O86": [9.63, 4.31, 6.45], "O87": [4.51, 1.25, 10.43], "O88": [9.94, 9.84, 6.82], "O89": [6.28, 11.44, 3.06], "O90": [8.73, 11.34, 9.6], "O91": [6.4, 7.68, 6.7], "O92": [11.27, 10.85, 4.49], "O93": [5.98, 3.26, 11.65], "O96": [2.94, 10.16, 0.6], "O97": [10.95, 10.47, 11.04], "O98": [2.77, 6.29, 14.03], "O99": [8.34, 11.02, 4.86], "O100": [0.49, 6.12, 1.99], "O101": [6.12, 0.29, 0.2], "O102": [3.57, 11.78, 8.58], "O103": [5.88, 12.06, 9.38], "O104": [7.32, 4.22, 1.56], "O105": [1.44, 5.48, 12.18], "O106": [-0.14, 1.59, 8.4], "O107": [5.81, 6.68, 1.62], "Ag108": [5.13, 10.35, 8.82]}}, {"charge": "−1", "unpaired_electrons": 0, "carriers": "on or beside the defect", "lowest_of_the_charges_tried_at_fermi_levels": "above 1.77 eV and below 3.44 eV", "formation_energy_in_r2scan_ev": 8.45, "correction_included_in_hse06_ev": 0.09, "bonds_of_the_added_Ag": "O at 1.93, O at 1.93, O at 1.95, O at 2.12 Å", "unpaired_electrons_tried_in_either_method": [0, 2], "starts": {"HSE06": 2, "r²SCAN": 15}, "largest_force_ev_per_angstrom": 0.031, "relaxed_positions_of_atoms_that_moved_over_0.15_angstrom": {"Ge1": [4.2, 0.93, 8.7], "Ge2": [0.53, 10.08, 10.12], "Ge3": [9.9, 11.01, 5.51], "Ge4": [7.51, 12.51, 9.64], "Ge5": [5.76, 4.99, 8.66], "Ge6": [7.05, 0.26, 1.65], "Ge7": [3.21, 8.62, 7.11], "Ge8": [0.69, 7.42, 3.08], "Ge9": [10.33, 8.36, 7.55], "Ge10": [5.89, 1.5, 11.37], "Ge11": [5.99, 6.21, 5.87], "Ge13": [0.37, 11.61, 3.27], "Ge14": [8.33, 4.05, 5.33], "Ge15": [1.44, 3.68, 11.98], "Ge16": [4.06, 6.93, 13.11], "Ge17": [2.63, 9.83, 2.28], "Ge18": [11.39, 3.94, 6.22], "Ge19": [0.03, 1.06, 6.6], "Ge22": [6.78, 2.38, 7.45], "Ge25": [1.09, 6.79, 6.04], "Ge26": [7.13, 7.79, 8.32], "Ge27": [8.32, 3.07, 2.27], "Ge28": [1.17, 6.19, 0.29], "Ge30": [2.47, 9.24, 12.16], "Ge31": [4.76, 8.43, 4.35], "Ge33": [1.12, 2.53, 8.97], "Ge35": [1.93, 11.41, 7.86], "O36": [2.09, 11.25, 3.15], "O38": [10.59, 7.79, 3.42], "O41": [9.92, 8.12, 0.72], "O42": [0.18, 2.53, 5.69], "O43": [2.2, 9.98, 10.6], "O44": [10.22, 1.11, 12.34], "O45": [4.24, 8.59, 8.5], "O46": [7.41, 1.02, 10.65], "O47": [-0.38, 7.34, 6.8], "O48": [8.85, 7.61, 8.05], "O50": [5.12, 1.81, 7.5], "O51": [8.99, 3.58, 3.8], "O52": [0.79, 2.77, 10.64], "O53": [8.44, 9.54, 2.51], "O54": [8.27, 6.63, 2.53], "O55": [9.97, 12.61, 6.17], "O56": [3.98, 8.38, 12.12], "O57": [7.95, 1.16, 7.88], "O58": [0.72, 5.17, 5.58], "O59": [0.87, 4.03, 8.09], "O61": [7.18, 1.76, 2.5], "O62": [11.34, 8.59, 8.96], "O64": [7.44, 5.54, 5.19], "O65": [10.54, 6.4, 11.88], "O67": [1.42, 12.57, 6.68], "O68": [9.72, 2.81, 1.26], "O69": [6.76, 9.33, 9.05], "O70": [6.6, 6.4, 9.24], "O71": [2.47, 7.05, 7.07], "O73": [4.0, 9.24, 5.69], "O75": [0.14, 0.92, 2.71], "O76": [1.67, 7.43, 4.52], "O77": [6.44, 8.86, 4.29], "O78": [4.03, 9.0, 2.89], "O79": [1.92, 9.79, 7.26], "O81": [7.17, 2.84, 5.83], "O82": [7.68, 6.66, 12.42], "O83": [2.6, 1.69, 8.55], "O84": [1.05, 8.24, 12.22], "O85": [6.93, 3.68, 8.6], "O86": [9.67, 4.22, 6.44], "O87": [4.47, 1.17, 10.41], "O88": [10.09, 9.91, 6.82], "O89": [6.29, 11.41, 3.08], "O90": [8.68, 11.24, 9.62], "O91": [6.41, 7.67, 6.73], "O92": [11.19, 10.82, 4.36], "O94": [1.28, 8.76, 2.19], "O96": [2.99, 10.12, 0.6], "O98": [2.53, 6.66, 13.82], "O99": [8.26, 10.9, 4.99], "O100": [0.51, 6.09, 1.97], "O101": [6.1, 0.24, 0.2], "O102": [3.57, 11.71, 8.52], "O103": [5.85, 12.0, 9.35], "O105": [1.35, 5.39, 11.84], "O106": [-0.16, 1.55, 8.27], "O107": [5.75, 6.69, 1.54], "Ag108": [5.1, 10.28, 8.83]}}, {"charge": "−2", "unpaired_electrons": 1, "carriers": "on or beside the defect", "lowest_of_the_charges_tried_at_fermi_levels": "above 3.44 eV", "formation_energy_in_r2scan_ev": 11.2, "correction_included_in_hse06_ev": 0.75, "bonds_of_the_added_Ag": "O at 2.02, O at 2.05, O at 2.09, O at 2.33 Å", "atoms_with_most_spin": [{"atom": "Ag108", "spin": 0.48}, {"atom": "O69", "spin": 0.23, "from_the_added_atom_angstrom": 2.1, "bonds": "Ge at 1.70, Ag at 2.05 Å"}, {"atom": "O45", "spin": 0.15, "from_the_added_atom_angstrom": 2.0, "bonds": "Ge at 1.70, Ag at 2.02 Å"}], "other_minima": [{"uncorrected_energy_over_this_in_hse06_ev": 0.09, "unpaired_electrons": 1}], "unpaired_electrons_tried_in_either_method": [1], "starts": {"HSE06": 2, "r²SCAN": 13}, "largest_force_ev_per_angstrom": 0.019, "relaxed_positions_of_atoms_that_moved_over_0.15_angstrom": {"Ge1": [4.24, 0.91, 8.69], "Ge2": [0.5, 10.09, 10.09], "Ge3": [9.86, 10.99, 5.56], "Ge4": [7.44, 12.55, 9.66], "Ge5": [5.76, 4.97, 8.66], "Ge6": [7.03, 0.26, 1.62], "Ge7": [3.25, 8.53, 7.25], "Ge8": [0.68, 7.4, 3.09], "Ge9": [10.34, 8.28, 7.55], "Ge10": [5.88, 1.55, 11.36], "Ge11": [6.02, 6.19, 5.86], "Ge14": [8.33, 4.01, 5.29], "Ge15": [1.44, 3.7, 11.99], "Ge16": [4.04, 6.95, 13.11], "Ge17": [2.61, 9.83, 2.34], "Ge18": [11.38, 3.91, 6.21], "Ge19": [0.03, 1.02, 6.66], "Ge22": [6.75, 2.36, 7.41], "Ge25": [1.13, 6.74, 6.03], "Ge26": [7.23, 7.73, 8.33], "Ge27": [8.32, 3.06, 2.25], "Ge28": [1.16, 6.2, 0.3], "Ge30": [2.43, 9.28, 12.19], "Ge31": [4.74, 8.44, 4.43], "Ge32": [7.28, 5.95, 1.29], "Ge33": [1.17, 2.55, 8.96], "Ge35": [1.95, 11.38, 7.86], "O36": [2.05, 11.25, 3.19], "O37": [0.61, 11.42, 8.97], "O38": [10.59, 7.78, 3.45], "O41": [9.92, 8.12, 0.76], "O42": [0.15, 2.48, 5.72], "O43": [2.15, 10.03, 10.64], "O45": [4.26, 8.36, 8.61], "O46": [7.42, 1.07, 10.7], "O47": [-0.33, 7.32, 6.76], "O48": [8.95, 7.4, 8.06], "O49": [3.16, 3.35, 12.08], "O50": [5.1, 1.8, 7.44], "O51": [9.01, 3.53, 3.77], "O52": [0.82, 2.79, 10.64], "O53": [8.43, 9.54, 2.57], "O54": [8.25, 6.65, 2.56], "O55": [9.96, 12.55, 6.3], "O56": [3.94, 8.43, 12.15], "O57": [7.93, 1.17, 7.88], "O58": [0.71, 5.13, 5.54], "O59": [0.84, 4.05, 8.08], "O61": [7.16, 1.77, 2.47], "O62": [11.34, 8.58, 8.95], "O64": [7.41, 5.47, 5.1], "O65": [10.52, 6.39, 11.91], "O67": [1.4, 12.52, 6.67], "O68": [9.7, 2.79, 1.21], "O69": [6.98, 9.27, 9.0], "O70": [6.65, 6.34, 9.25], "O71": [2.48, 6.96, 7.07], "O73": [3.98, 9.19, 5.79], "O76": [1.7, 7.38, 4.51], "O77": [6.41, 8.91, 4.35], "O78": [4.01, 9.03, 2.97], "O79": [1.95, 9.72, 7.36], "O81": [7.18, 2.8, 5.79], "O82": [7.67, 6.69, 12.45], "O83": [2.65, 1.78, 8.54], "O84": [1.03, 8.25, 12.25], "O85": [6.91, 3.65, 8.58], "O86": [9.66, 4.21, 6.41], "O87": [4.45, 1.32, 10.39], "O88": [9.95, 9.79, 6.79], "O89": [6.27, 11.42, 3.05], "O90": [8.64, 11.31, 9.64], "O91": [6.53, 7.6, 6.72], "O92": [11.14, 10.83, 4.39], "O94": [1.27, 8.76, 2.21], "O96": [2.96, 10.14, 0.66], "O98": [2.52, 6.66, 13.83], "O100": [0.5, 6.08, 1.99], "O101": [6.06, 0.26, 0.19], "O102": [3.52, 11.77, 8.52], "O103": [5.78, 12.09, 9.42], "O105": [1.33, 5.4, 11.84], "O106": [-0.12, 1.55, 8.32], "O107": [5.74, 6.7, 1.54], "Ag108": [5.13, 10.15, 8.97]}}]}